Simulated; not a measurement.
{"formula": "Sr3BiRhO6", "space_group": "R-3c", "property": "refractive index and optical absorption", "method": {"name": "r²SCAN with spin–orbit coupling, by independent particles, with the shift that would give HSE06's gap without the coupling, and without excitons, local fields or phonons", "program": "dft", "known_error": "In our tests it missed 15 measured gaps of compounds of Tl, Pb or Bi by 0.4 eV on average, mostly too low, and eight refractive indices were 4% too high."}, "notes": ["Each transition is smeared by 0.1 eV, which limits how well an onset is placed.", "If this gap lies between the filled and the empty d levels of Rh, excitations within that shell can absorb light far below it.", "The onsets share the error of HSE06's gap. In our tests on 13 compounds of Ru, Rh or Os without moments, to which it gave under 2.3 eV, HSE06's gap was always wider than the measured one, by 0.35 eV on average.", "The remaining notes are on the crystal's structure and ground state.", "With spin–orbit coupling a gap in r²SCAN is usually too narrow, so it needn't be nearer the real one than the gap without."], "values": {"refractive_index_at_long_wavelengths": 2.3, "electronic_permittivity": 5.29, "refractive_index_at_589_nm": 2.45, "refractive_index_at_589_nm_by_polarisation": {"across c": 2.34, "along c": 2.67}, "birefringence_at_long_wavelengths": 0.26, "birefringence_at_589_nm": 0.335, "abbe_number": 7.7, "onset_of_direct_absorption_at_1_per_μm_eV": 2.76, "onset_above_band_gap_eV": 0.03, "onset_of_direct_absorption_at_10_per_μm_eV": 2.96, "direct_absorption_at_589_nm_per_μm": 0, "efficiency_of_an_ideal_solar_cell_0.5_μm_thick_by_direct_absorption_percent": 7.6}, "structure": {"cell": {"a": 9.733, "c": 11.765}, "sites": [["Sr", "18e", 0.3684, 0, 0.25], ["Bi", "6a", 0, 0, 0.25], ["Rh", "6b", 0, 0, 0], ["O", "36f", 0.0241, 0.1824, 0.3946]], "relaxed_in": "r²SCAN", "starting_structure": "a guess, made by putting other elements into another crystal's structure, and relaxing or resizing it with learned potentials"}, "ground_state": {"method": "r²SCAN", "program": "dft", "energy_above_hull_meV_per_atom": 0, "magnetic_order": "none"}, "notes_on_the_results": {"notes": ["Every transition is moved up by 1.00 eV, which without the coupling would make the least direct gap 3.12 eV, as in HSE06. The coupling narrows r²SCAN's least direct gap by 0.37 eV, to 1.75 eV, which the shift makes 2.76 eV. It narrows r²SCAN's band gap by 0.32 eV, and the same change turns the 3.04 eV in HSE06 into 2.72 eV.", "The polarisations' onsets lie close together: their spread, from where one reaches 1 per μm to where all do, is 0.01 eV.", "Up to 10 eV, the mean ε₂, smoothed, has peaks of 3.8 at 3.4 eV, 6.3 at 5.7 eV, 7.0 at 6.8 eV and 3.8 at 8.3 eV.", "Sunlight (AM1.5G) offers 3.8 mA/cm² above the band gap of 2.72 eV, of which a film 500 nm thick on a mirror, with no reflection at its front, absorbs 3.4. With only the radiative loss of a perfect absorber with that gap, a film's efficiency would be 7.6%.", "Without the coupling, by the same functional and shift, absorption would reach 1 per μm at 3.12 eV, which is 0.08 eV above its band gap of 3.04 eV; the index at 589 nm would be 2.38; the Abbe number would be 12.6; a film's efficiency would be 3.1%.", "The remaining notes are on the crystal's structure and ground state.", "Without spin–orbit coupling, a wide gap in r²SCAN of an oxide of Bi is typically within about 10% of the measured edge of absorption."]}, "run_times": {"this_property": ["r²SCAN single point (22 atoms, 32 k-points): 9 s on 4 vCPUs (AMD EPYC).", "HSE06 single point with band energies (22 atoms, 32 k-points, bands at 4 k-points): 47 s on 16 vCPUs (AMD EPYC).", "r²SCAN+SOC single point with band energies (22 atoms, 32 k-points, with a search for the band edges over many further k-points): 19 s on 16 vCPUs (AMD EPYC).", "r²SCAN+SOC single point with independent-particle optics (22 atoms, 108 k-points, 2,916-point k-mesh for the optics, 216 empty bands): 67 min on 32 vCPUs (AMD EPYC).", "r²SCAN single point with independent-particle optics (22 atoms, 108 k-points, 2,916-point k-mesh for the optics, 108 empty bands): 4.7 min on 16 vCPUs (AMD EPYC).", "r²SCAN single point with independent-particle optics (22 atoms, 54 k-points, 108 empty bands): 14 min on 4 vCPUs (AMD EPYC).", "Together these used 38 vCPU-hours."]}}